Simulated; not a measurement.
{"formula": "BaHg(SeO3)2", "space_group": "R-3", "property": "refractive index and optical absorption", "method": {"name": "r²SCAN by independent particles, moved to HSE06's gap, without excitons, local fields, phonons or spin–orbit coupling", "program": "dft", "known_error": "In our tests on 54 crystals with direct gaps over 1.2 eV, it missed the refractive index measured below the gap by 3% on average, while Abbe numbers were about a quarter too high, and absorption near the edge was often only half the measured."}, "notes": ["Local fields, which are strong in a molecule or a molecular ion, would lower the index most along its bonds, and can halve the birefringence. If p, d or f levels of Hg form a band edge, spin–orbit coupling mixes them, which can brighten a weak or forbidden transition, though not one that parity forbids.", "The onsets share the error of HSE06's gap. In our tests on 150 semiconductors to which it gave 1 to 4 eV, HSE06 missed the measured gap by 0.3 eV on average, and was up to about 1 eV too narrow in ionic ones.", "Coordinates of k are in the reciprocal axes of the conventional cell.", "The remaining notes are on the crystal's structure and ground state.", "The gap in r²SCAN is typically 20 to 30% too narrow, by our tests."], "structure": {"cell": {"a": 5.636, "c": 18.488}, "sites": [["Ba", "3a", 0, 0, 0], ["Hg", "3b", 0, 0, 0.5], ["Se", "6c", 0, 0, 0.2071], ["O", "18f", 0.0381, 0.425, 0.914]], "relaxed_in": "r²SCAN", "starting_structure": "a calculated one from the Alexandria database"}, "values": {"refractive_index_at_long_wavelengths": 1.9, "electronic_permittivity": 3.6, "refractive_index_at_589_nm": 1.94, "refractive_index_at_589_nm_by_polarisation": {"across c": 1.99, "along c": 1.84}, "birefringence_at_long_wavelengths": 0.142, "birefringence_at_589_nm": 0.153, "abbe_number": 30, "onset_of_direct_absorption_at_1_per_μm_eV": 4.2, "onset_above_band_gap_eV": 0.33, "onset_of_direct_absorption_at_10_per_μm_eV": 4.95, "direct_absorption_at_589_nm_per_μm": 0, "efficiency_of_an_ideal_solar_cell_0.5_μm_thick_by_direct_absorption_percent": 0.0}, "ground_state": {"method": "r²SCAN", "program": "dft", "energy_above_hull_meV_per_atom": 61, "magnetic_order": "none"}, "notes_on_the_results": {"notes": ["Every transition is moved up by 1.03 eV, which makes the least direct gap 4.12 eV, as in HSE06. The band gap in HSE06 is 3.87 eV, and without phonons nothing is absorbed between the two.", "The transition across r²SCAN's least direct gap, at the zone-boundary point k = (0, 0, 1.5), is forbidden or nearly so: its Kane energy 2|p|²/m is under 0.01 eV. The first transition at that point whose mean Kane energy is 1 eV or more lies 1.53 eV higher.", "The polarisations' onsets lie close together: their spread, from where one reaches 1 per μm to where all do, is 0.07 eV.", "Up to 11 eV, the mean ε₂, smoothed by 0.1 eV, has 5 peaks, of which the lowest in energy and the most prominent are 0.74 at 4.9 eV, 3.3 at 5.8 eV, 3.5 at 6.4 eV and 3.7 at 7.0 eV."]}, "run_times": {"this_property": ["HSE06 single point (10 atoms, 4×4×4 k-mesh): 14 s on 16 vCPUs (Intel Xeon).", "r²SCAN single point with independent-particle optics (10 atoms, 100 k-points, 89 bands, k·p interpolation between the k-points): 38 s on 4 vCPUs (Intel Xeon).", "r²SCAN single point with independent-particle optics (10 atoms, 100 k-points, 1 k-point for the optics, 23 empty bands): 15 s on 4 vCPUs (Intel Xeon).", "Together these used 7.3 vCPU-minutes."]}}